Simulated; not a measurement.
{"formula": "YGaO3", "space_group": "Pnma", "property": "shifts of the vibrations at Γ with pressure", "method": {"name": "harmonic modes at Γ, from force constants by perturbation theory in r²SCAN, in cells with 2% less and more volume, with the shape and atoms relaxed", "program": "The DFT code, with our own scripts for the modes and their slopes", "known_error": "In our tests on 14 insulators without moments, half of 62 measured slopes, all under 10 cm⁻¹ per GPa, were met within 0.4, and nine in ten within 1.1."}, "notes": ["A Grüneisen parameter is −d ln ν/d ln V, and a slope is that times the frequency over the bulk modulus, both at zero pressure and 0 K.", "In our tests, two codes' Grüneisen parameters differed by up to 0.15 for lines above 170 cm⁻¹, and mostly by up to 0.4 for those from 90 to 150, and none under 90 was compared. For a line near 90 cm⁻¹ that pressure softens fast, they were −5.9 and −4.4.", "Polar modes are taken at their transverse frequencies.", "The remaining notes are on the crystal's structure and ground state.", "The gap in r²SCAN is typically 20 to 30% too narrow, by our tests."], "structure": {"cell": {"a": 5.536, "b": 7.545, "c": 5.256}, "sites": [["Y", "4c", 0.0671, 0.25, 0.4821], ["Ga", "4a", 0, 0, 0], ["O", "4c", 0.4651, 0.25, 0.6057], ["O", "8d", 0.197, 0.5543, 0.6952]], "relaxed_in": "r²SCAN", "starting_structure": "a calculated one from the Materials Cloud three-dimensional crystals database, as copied in the data set Massive Atomic Diversity"}, "values": {"highest_mode_slope_cm-1_per_GPa": 5.7, "highest_mode_gruneisen_parameter": 1.68, "least_gruneisen_parameter_of_modes_from_50_cm-1": 0.74, "modes": [{"frequency_cm-1": 109, "symmetry": "Au", "allowed_in": "neither Raman nor infrared", "gruneisen_parameter": 2.3, "slope_cm-1_per_GPa": 1.3, "kinetic_energy_and_motion": "Y 64%, Ga 20%, O 16%"}, {"frequency_cm-1": 134, "symmetry": "B3u", "allowed_in": "infrared", "gruneisen_parameter": 1.9, "slope_cm-1_per_GPa": 1.2, "kinetic_energy_and_motion": "Y 61%, Ga 35%"}, {"frequency_cm-1": 145, "symmetry": "B1u", "allowed_in": "infrared", "gruneisen_parameter": 1.8, "slope_cm-1_per_GPa": 1.3, "kinetic_energy_and_motion": "Y 56%, Ga 39%"}, {"frequency_cm-1": 149, "symmetry": "B2g", "allowed_in": "Raman", "gruneisen_parameter": 1.3, "slope_cm-1_per_GPa": 1.0, "kinetic_energy_and_motion": "Y 96%"}, {"frequency_cm-1": 150, "symmetry": "Ag", "allowed_in": "Raman", "gruneisen_parameter": 1.1, "slope_cm-1_per_GPa": 0.8, "kinetic_energy_and_motion": "Y 94%"}, {"frequency_cm-1": 164, "symmetry": "B2u", "allowed_in": "infrared", "gruneisen_parameter": 1.2, "slope_cm-1_per_GPa": 1.0, "kinetic_energy_and_motion": "Ga 85%"}, {"frequency_cm-1": 172, "symmetry": "Au", "allowed_in": "neither Raman nor infrared", "gruneisen_parameter": 1.52, "slope_cm-1_per_GPa": 1.3, "kinetic_energy_and_motion": "Ga 64%, Y 22%"}, {"frequency_cm-1": 172, "symmetry": "B3g", "allowed_in": "Raman", "gruneisen_parameter": 2.7, "slope_cm-1_per_GPa": 2.3, "kinetic_energy_and_motion": "Y 92%"}, {"frequency_cm-1": 184, "symmetry": "B2u", "allowed_in": "infrared", "gruneisen_parameter": 2.76, "slope_cm-1_per_GPa": 2.5, "kinetic_energy_and_motion": "Y 46%, O 33%, Ga 21%"}, {"frequency_cm-1": 186, "symmetry": "Ag", "allowed_in": "Raman", "gruneisen_parameter": 1.89, "slope_cm-1_per_GPa": 1.8, "kinetic_energy_and_motion": "Y 80%, O 20%"}, {"frequency_cm-1": 194, "symmetry": "B1g", "allowed_in": "Raman", "gruneisen_parameter": 2.31, "slope_cm-1_per_GPa": 2.2, "kinetic_energy_and_motion": "Y 71%, O 29%"}, {"frequency_cm-1": 195, "symmetry": "Au", "allowed_in": "neither Raman nor infrared", "gruneisen_parameter": 1.26, "slope_cm-1_per_GPa": 1.2, "kinetic_energy_and_motion": "Ga 90%"}, {"frequency_cm-1": 200, "symmetry": "B1u", "allowed_in": "infrared", "gruneisen_parameter": 1.88, "slope_cm-1_per_GPa": 1.9, "kinetic_energy_and_motion": "Y 51%, Ga 32%, O 17%"}, {"frequency_cm-1": 211, "symmetry": "B3u", "allowed_in": "infrared", "gruneisen_parameter": 1.51, "slope_cm-1_per_GPa": 1.6, "kinetic_energy_and_motion": "Ga 59%, Y 40%"}, {"frequency_cm-1": 218, "symmetry": "B2g", "allowed_in": "Raman", "gruneisen_parameter": 1.41, "slope_cm-1_per_GPa": 1.5, "kinetic_energy_and_motion": "Y 96%"}, {"frequency_cm-1": 245, "symmetry": "B3u", "allowed_in": "infrared", "gruneisen_parameter": 2.14, "slope_cm-1_per_GPa": 2.6, "kinetic_energy_and_motion": "Ga 58%, O 33%"}, {"frequency_cm-1": 249, "symmetry": "Au", "allowed_in": "neither Raman nor infrared", "gruneisen_parameter": 1.99, "slope_cm-1_per_GPa": 2.5, "kinetic_energy_and_motion": "O 59%, Ga 41%"}, {"frequency_cm-1": 253, "symmetry": "B1u", "allowed_in": "infrared", "gruneisen_parameter": 2.23, "slope_cm-1_per_GPa": 2.8, "kinetic_energy_and_motion": "Ga 75%, O 18%"}, {"frequency_cm-1": 263, "symmetry": "B2u", "allowed_in": "infrared", "gruneisen_parameter": 2.01, "slope_cm-1_per_GPa": 2.6, "kinetic_energy_and_motion": "Ga 73%, O 27%"}, {"frequency_cm-1": 269, "symmetry": "B1g", "allowed_in": "Raman", "gruneisen_parameter": 1.34, "slope_cm-1_per_GPa": 1.8, "kinetic_energy_and_motion": "O 83%, Y 17%"}, {"frequency_cm-1": 279, "symmetry": "Ag", "allowed_in": "Raman", "gruneisen_parameter": 1.27, "slope_cm-1_per_GPa": 1.8, "kinetic_energy_and_motion": "O 80%, Y 20%"}, {"frequency_cm-1": 290, "symmetry": "B1u", "allowed_in": "infrared", "gruneisen_parameter": 1.38, "slope_cm-1_per_GPa": 2.0, "kinetic_energy_and_motion": "O 53%, Ga 43%"}, {"frequency_cm-1": 297, "symmetry": "Au", "allowed_in": "neither Raman nor infrared", "gruneisen_parameter": 1.1, "slope_cm-1_per_GPa": 1.6, "kinetic_energy_and_motion": "Ga 71%, O 23%"}, {"frequency_cm-1": 297, "symmetry": "B2u", "allowed_in": "infrared", "gruneisen_parameter": 1.04, "slope_cm-1_per_GPa": 1.5, "kinetic_energy_and_motion": "Ga 72%, O 21%"}, {"frequency_cm-1": 310, "symmetry": "B3u", "allowed_in": "infrared", "gruneisen_parameter": 1.93, "slope_cm-1_per_GPa": 3.0, "kinetic_energy_and_motion": "Ga 47%, O 34%, Y 19%"}, {"frequency_cm-1": 314, "symmetry": "B2g", "allowed_in": "Raman", "gruneisen_parameter": 0.74, "slope_cm-1_per_GPa": 1.1, "kinetic_energy_and_motion": "O 96%"}, {"frequency_cm-1": 319, "symmetry": "B3u", "allowed_in": "infrared", "gruneisen_parameter": 1.69, "slope_cm-1_per_GPa": 2.7, "kinetic_energy_and_motion": "O 58%, Ga 27%, Y 15%"}, {"frequency_cm-1": 335, "symmetry": "Ag", "allowed_in": "Raman", "gruneisen_parameter": 1.11, "slope_cm-1_per_GPa": 1.9, "kinetic_energy_and_motion": "O 99%"}, {"frequency_cm-1": 339, "symmetry": "B3g", "allowed_in": "Raman", "gruneisen_parameter": 1.27, "slope_cm-1_per_GPa": 2.1, "kinetic_energy_and_motion": "O 93%"}, {"frequency_cm-1": 346, "symmetry": "B1u", "allowed_in": "infrared", "gruneisen_parameter": 1.19, "slope_cm-1_per_GPa": 2.0, "kinetic_energy_and_motion": "Ga 58%, Y 33%"}, {"frequency_cm-1": 351, "symmetry": "B1g", "allowed_in": "Raman", "gruneisen_parameter": 2.46, "slope_cm-1_per_GPa": 4.3, "kinetic_energy_and_motion": "O 95%; stretches Ga–O"}, {"frequency_cm-1": 358, "symmetry": "B3u", "allowed_in": "infrared", "gruneisen_parameter": 0.96, "slope_cm-1_per_GPa": 1.7, "kinetic_energy_and_motion": "O 72%, Ga 18%"}, {"frequency_cm-1": 368, "symmetry": "B1u", "allowed_in": "infrared", "gruneisen_parameter": 1.18, "slope_cm-1_per_GPa": 2.2, "kinetic_energy_and_motion": "O 91%"}, {"frequency_cm-1": 371, "symmetry": "B2u", "allowed_in": "infrared", "gruneisen_parameter": 2.61, "slope_cm-1_per_GPa": 4.8, "kinetic_energy_and_motion": "O 87%; stretches Ga–O"}, {"frequency_cm-1": 376, "symmetry": "B2g", "allowed_in": "Raman", "gruneisen_parameter": 1.31, "slope_cm-1_per_GPa": 2.5, "kinetic_energy_and_motion": "O 97%"}, {"frequency_cm-1": 388, "symmetry": "Au", "allowed_in": "neither Raman nor infrared", "gruneisen_parameter": 1.64, "slope_cm-1_per_GPa": 3.2, "kinetic_energy_and_motion": "O 91%; stretches Ga–O"}, {"frequency_cm-1": 394, "symmetry": "Ag", "allowed_in": "Raman", "gruneisen_parameter": 2.9, "slope_cm-1_per_GPa": 5.7, "kinetic_energy_and_motion": "O 99%; stretches Ga–O"}, {"frequency_cm-1": 399, "symmetry": "B3g", "allowed_in": "Raman", "gruneisen_parameter": 3.23, "slope_cm-1_per_GPa": 6.4, "kinetic_energy_and_motion": "O 100%; stretches Ga–O"}, {"frequency_cm-1": 401, "symmetry": "B1g", "allowed_in": "Raman", "gruneisen_parameter": 2.85, "slope_cm-1_per_GPa": 5.7, "kinetic_energy_and_motion": "O 98%; stretches Ga–O"}, {"frequency_cm-1": 421, "symmetry": "B1u", "allowed_in": "infrared", "gruneisen_parameter": 1.21, "slope_cm-1_per_GPa": 2.5, "kinetic_energy_and_motion": "O 89%"}, {"frequency_cm-1": 425, "symmetry": "Ag", "allowed_in": "Raman", "gruneisen_parameter": 1.2, "slope_cm-1_per_GPa": 2.5, "kinetic_energy_and_motion": "O 97%"}, {"frequency_cm-1": 457, "symmetry": "B3u", "allowed_in": "infrared", "gruneisen_parameter": 1.33, "slope_cm-1_per_GPa": 3.0, "kinetic_energy_and_motion": "O 89%"}, {"frequency_cm-1": 491, "symmetry": "B3g", "allowed_in": "Raman", "gruneisen_parameter": 1.17, "slope_cm-1_per_GPa": 2.9, "kinetic_energy_and_motion": "O 100%"}, {"frequency_cm-1": 508, "symmetry": "B2g", "allowed_in": "Raman", "gruneisen_parameter": 1.06, "slope_cm-1_per_GPa": 2.7, "kinetic_energy_and_motion": "O 99%"}, {"frequency_cm-1": 509, "symmetry": "Ag", "allowed_in": "Raman", "gruneisen_parameter": 1.13, "slope_cm-1_per_GPa": 2.9, "kinetic_energy_and_motion": "O 100%"}, {"frequency_cm-1": 527, "symmetry": "B1u", "allowed_in": "infrared", "gruneisen_parameter": 0.93, "slope_cm-1_per_GPa": 2.5, "kinetic_energy_and_motion": "O 97%"}, {"frequency_cm-1": 535, "symmetry": "Au", "allowed_in": "neither Raman nor infrared", "gruneisen_parameter": 2.51, "slope_cm-1_per_GPa": 6.7, "kinetic_energy_and_motion": "O 96%; stretches Ga–O"}, {"frequency_cm-1": 537, "symmetry": "B2u", "allowed_in": "infrared", "gruneisen_parameter": 1.97, "slope_cm-1_per_GPa": 5.3, "kinetic_energy_and_motion": "O 97%; stretches Ga–O"}, {"frequency_cm-1": 551, "symmetry": "B2g", "allowed_in": "Raman", "gruneisen_parameter": 0.97, "slope_cm-1_per_GPa": 2.6, "kinetic_energy_and_motion": "O 100%"}, {"frequency_cm-1": 554, "symmetry": "B3u", "allowed_in": "infrared", "gruneisen_parameter": 1.35, "slope_cm-1_per_GPa": 3.7, "kinetic_energy_and_motion": "O 93%; stretches Ga–O"}, {"frequency_cm-1": 569, "symmetry": "Au", "allowed_in": "neither Raman nor infrared", "gruneisen_parameter": 1.95, "slope_cm-1_per_GPa": 5.5, "kinetic_energy_and_motion": "O 98%; stretches Ga–O"}, {"frequency_cm-1": 570, "symmetry": "B3u", "allowed_in": "infrared", "gruneisen_parameter": 1.29, "slope_cm-1_per_GPa": 3.7, "kinetic_energy_and_motion": "O 93%; stretches Ga–O"}, {"frequency_cm-1": 582, "symmetry": "B2u", "allowed_in": "infrared", "gruneisen_parameter": 2.11, "slope_cm-1_per_GPa": 6.1, "kinetic_energy_and_motion": "O 98%; stretches Ga–O"}, {"frequency_cm-1": 597, "symmetry": "B1u", "allowed_in": "infrared", "gruneisen_parameter": 1.57, "slope_cm-1_per_GPa": 4.7, "kinetic_energy_and_motion": "O 98%; stretches Ga–O"}, {"frequency_cm-1": 637, "symmetry": "B1g", "allowed_in": "Raman", "gruneisen_parameter": 1.64, "slope_cm-1_per_GPa": 5.2, "kinetic_energy_and_motion": "O 95%; stretches Ga–O"}, {"frequency_cm-1": 650, "symmetry": "B2g", "allowed_in": "Raman", "gruneisen_parameter": 1.52, "slope_cm-1_per_GPa": 4.9, "kinetic_energy_and_motion": "O 100%; stretches Ga–O"}, {"frequency_cm-1": 676, "symmetry": "B3g", "allowed_in": "Raman", "gruneisen_parameter": 1.68, "slope_cm-1_per_GPa": 5.7, "kinetic_energy_and_motion": "O 100%; stretches Ga–O"}], "bulk_modulus_GPa": 201, "percent_change_of_axes_for_1_percent_of_volume": {"a": 0.32, "b": 0.36, "c": 0.33}}, "ground_state": {"method": "r²SCAN", "program": "dft", "energy_above_hull_meV_per_atom": 31, "magnetic_order": "none"}, "notes_on_the_results": {"notes": ["A separate calculation of its harmonic spectrum, by frozen waves, found no imaginary mode at its own wavevectors."]}, "run_times": {"this_property": ["r²SCAN relaxation in a fixed cell, 8 runs (20 atoms, 200 k-points): from 11 s (1 step) to 31 s (4 steps) on 16 vCPUs, summing to 2.2 min.", "r²SCAN DFPT Γ-point phonons with their ground state, 3 runs (20 atoms, 54 k-points): 34 to 38 s each on 16 vCPUs (AMD EPYC), summing to 1.8 min.", "Together these used 64 vCPU-minutes."]}}